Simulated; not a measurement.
{"formula": "Cu(PF6)F", "space_group": "Imma", "property": "orbital make-up of the electronic states", "method": {"name": "r²SCAN+U (U = 3 eV on Cu), with Löwdin's projections of the states", "program": "our DFT code", "known_error": "In our tests on eleven compounds of Cr to Ni, VASP's U, which acts on other orbitals than our DFT code's, gave the d states 1 to 9 points more of the valence edge, in one made the lowest empty state another band's, and moved the d states' centre up by up to 0.4 eV and the anion's p down by up to 0.6 in the five where those were compared, while another choice of orbitals often changes a share by 10 to 60% of itself."}, "notes": ["Our DFT code projects the states on free atoms' orbitals, made orthogonal by Löwdin's method, and our own script averages over energy, so counts and shares are approximate.", "A shell's centre is the mean energy of the middle 80% of its filled states, over all its element's atoms, and its marks are the means around their 10% and 90% points. Its count includes its share of the bonds, so a formally empty shell has one too.", "What a shell has below the lowest energy that is counted, as in the 2s bands of N, O and F, is left out, so its count can be short.", "Energies are from the valence-band top, and states are counted down to −12 eV. A shell may have gaps between its marks, so its centre is a mean and needn't be a level. Weight in a distant band can pull a mark far out, and the centre too.", "The U lowers the filled states of the shell that it acts on and raises the empty ones, so these figures depend on its size.", "The shares of the highest filled and the lowest empty state are means over any states that are degenerate with them. Those within 0.3 eV can differ, since a flatter band nearby can outweigh that state.", "The rest of the states lies in shells that aren't named, such as most elements' outer s, or in no orbital, as between the atoms. Most metals' empty p shells aren't projected on, so their neighbours' counts and shares take in part of that weight.", "The remaining notes are on the crystal's structure and ground state.", "In our tests on five chlorides and bromides, the gap in r²SCAN with a U was up to 1.5 eV too narrow. We have tested no fluoride, whose gap may be several eV too narrow.", "r²SCAN+U can choose the wrong magnetic order, or give one to a crystal that really has none."], "caution": "The crystal's structure or ground state is in some doubt; see the notes after the results.", "structure": {"cell": {"a": 6.822, "b": 10.39, "c": 6.559}, "sites": [["Cu", "4c", 0.25, 0.25, 0.25], ["P", "4a", 0, 0, 0], ["F", "4e", 0, 0.25, 0.3568], ["F", "8h", 0, -0.0208, 0.2381], ["F", "16j", 0.1703, 0.1105, 1.0232]], "relaxed_in": "r²SCAN+U (U = 3 eV on Cu)", "starting_structure": "a calculated one from the Open Quantum Materials Database"}, "values": {"filled_shells": {"Cu 3d": {"electrons_per_atom": 9.1, "centre_eV": -2.31, "lower_mark_eV": -4.7, "upper_mark_eV": -0.4}, "P 3p": {"electrons_per_atom": 0.8, "centre_eV": -6.18, "lower_mark_eV": -6.7, "upper_mark_eV": -4.7}, "F 2p": {"electrons_per_atom": 5.6, "centre_eV": -2.82, "lower_mark_eV": -6.1, "upper_mark_eV": -0.8}}, "shares_within_0.3_eV_of_the_valence_band_top_percent": {"F 2p": 51, "Cu 3d": 47, "the rest": 1}, "shares_within_0.3_eV_of_the_conduction_band_bottom_percent": {"Cu 3d": 79, "F 2p": 15, "the rest": 6}, "shares_of_the_highest_filled_state_percent": {"F 2p": 51, "Cu 3d": 48, "the rest": 1}, "shares_of_the_lowest_empty_state_percent": {"Cu 3d": 79, "F 2p": 14, "the rest": 7}}, "ground_state": {"method": "r²SCAN+U", "program": "our DFT code", "energy_above_hull_meV_per_atom": 13, "magnetic_order": "antiferromagnetic"}, "notes_on_the_results": {"notes": ["The remaining notes are on the crystal's structure and ground state.", "The crystal's relaxation moved far from the starting structure.", "The electrons with a U may settle in several states, and this is the lowest that a search found in this cell."]}, "run_times": {"this_property": ["Our DFT code, r²SCAN+U single point with density of states (18 atoms, 5×5×5 k-mesh, 11×11×11 k-mesh for the density of states, spin-polarised): 85 s on 16 vCPUs (AMD EPYC)."]}}